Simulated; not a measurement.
{"formula": "TlTmS2", "space_group": "R-3m", "property": "Seebeck coefficient against doping and temperature", "of": {"carriers": "holes"}, "method": {"name": "Boltzmann equation at a constant relaxation time, on r²SCAN's bands with spin–orbit coupling and without rVV10", "program": "VASP 6.6.1 and BoltzTraP2 26.3.1", "known_error": "In our only tests with gaps over 1 eV in r²SCAN, on three oxides and TiCoSb, whose gaps reach 2.2 eV, it fell short of all 14 measured coefficients, typically by a third."}, "notes": ["The bands are VASP's, with its own PAW files, since our DFT code can't give spin–orbit coupling with the PAW files that we made to hold 4f in the core. So their gap without the coupling can differ from the ground state's.", "BoltzTraP2 interpolated the bands from 205 k-points that symmetry leaves distinct, and misses further points near the edges by about 1 meV.", "Each mass is that of one parabolic band with as many holes and the same conductivity or Seebeck coefficient.", "The values without an axis are for grains of all orientations side by side.", "While one sign of carrier conducts, the coefficient depends on how the relaxation time changes with energy, and not on its length. The second set of values has scattering in proportion to the density of states, which in doped crystals missed measurements by more, nearly always falling short, and sometimes had the wrong sign.", "The highest power factor is sought among the dopings of 10¹⁷ to 10²¹ per cm³ that give the coefficient the carriers' own sign, and leave the Fermi level within 0.5 eV of the gap.", "Doping only moves the Fermi level in the static crystal's bands, which is crude at 10²¹ per cm³. Phonon drag and polarons are left out, and whether the crystal can be so doped or so heated isn't calculated.", "The remaining notes are on the crystal's structure and ground state.", "Tm is calculated as trivalent, with its 4f electrons held in the core, so their moment and levels are left out. Its PAW file is pslibrary's, regenerated with an added f projector that was set by agreement with VASP.", "Tm's empty 4f level may really lie below the conduction band, and narrow the gap.", "The gap in r²SCAN+rVV10 is typically 20 to 30% too narrow, by our tests.", "With spin–orbit coupling a gap in r²SCAN+rVV10 is usually too narrow, so it needn't be nearer the real one than the gap without.", "The ground state's values with spin–orbit coupling are our DFT code's without it, plus the changes that VASP finds in r²SCAN, since our DFT code can't add it with our PAW files that hold 4f electrons in the core."], "caution": "Some of these results are doubtful; see the notes after them.", "values": {"net_doping_per_cm3": [1e+18, 1e+19, 1e+20, 1e+21], "seebeck_coefficient_microvolt_per_K": {"300 K": [379, 191, 59, null], "600 K": [472, 277, 112, null], "900 K": [529, 333, 155, null]}, "seebeck_coefficient_with_scattering_by_density_of_states_microvolt_per_K": {"300 K": [327, 146, 32, null], "600 K": [417, 224, 67, null], "900 K": [469, 274, 100, null]}, "seebeck_coefficient_by_axis_microvolt_per_K": {"a": {"300 K": [382, 194, 63, null], "600 K": [478, 284, 119, null], "900 K": [538, 342, 165, null]}, "c": {"300 K": [378, 190, 57, null], "600 K": [468, 274, 107, null], "900 K": [523, 327, 148, null]}}, "conductivity_over_relaxation_time_1e18_per_ohm_m_s": {"300 K": [0.079, 0.77, 6.8, null], "600 K": [0.073, 0.72, 6.5, null], "900 K": [0.068, 0.67, 6.2, null]}, "conductivity_over_relaxation_time_by_axis_1e18_per_ohm_m_s": {"a": {"300 K": [0.043, 0.43, 4.0, null], "600 K": [0.041, 0.41, 3.9, null], "900 K": [0.04, 0.4, 3.8, null]}, "c": {"300 K": [0.15, 1.5, 12, null], "600 K": [0.14, 1.3, 12, null], "900 K": [0.12, 1.2, 11, null]}}, "undoped_seebeck_coefficient_microvolt_per_K": {"900 K": 302}, "undoped_seebeck_coefficient_with_scattering_by_density_of_states_microvolt_per_K": {"900 K": 782}, "undoped_seebeck_coefficient_by_axis_microvolt_per_K": {"a": {"900 K": 83}, "c": {"900 K": 494}}, "undoped_conductivity_over_relaxation_time_1e18_per_ohm_m_s": {"900 K": 0.00097}, "undoped_conductivity_over_relaxation_time_by_axis_1e18_per_ohm_m_s": {"a": {"900 K": 0.00067}, "c": {"900 K": 0.0015}}, "undoped_carriers_of_each_sign_per_cm3": {"900 K": 9900000000000000.0}, "fermi_level_below_the_valence_band_top_eV": {"300 K": [-0.05, 0.02, 0.17, null], "600 K": [-0.16, -0.03, 0.16, null], "900 K": [-0.28, -0.1, 0.13, null]}, "conductivity_mass_in_electron_masses": {"300 K": [0.36, 0.37, 0.42, null], "600 K": [0.39, 0.39, 0.43, null], "900 K": [0.42, 0.42, 0.45, null]}, "seebeck_mass_in_electron_masses": {"300 K": [0.41, 0.41, 0.43, null], "600 K": [0.42, 0.42, 0.44, null], "900 K": [0.44, 0.44, 0.46, null]}, "highest_power_factor_over_relaxation_time_1e10_W_per_m_K2_s": {"300 K": 3.1, "600 K": 8.3, "900 K": 15}, "doping_at_that_power_factor_per_cm3": {"300 K": 2e+19, "600 K": 7e+19, "900 K": 1e+20}, "seebeck_coefficient_at_that_power_factor_microvolt_per_K": {"300 K": 137, "600 K": 135, "900 K": 131}, "gap_of_these_bands_eV": 1.47}, "structure": {"cell": {"a": 3.925, "c": 22.396}, "sites": [["Tl", "3a", 0, 0, 0], ["Tm", "3b", 0, 0, 0.5], ["S", "6c", 0, 0, 0.2323]], "relaxed_in": "r²SCAN+rVV10", "starting_structure": "a calculated one from the Materials Project"}, "ground_state": {"method": "r²SCAN+rVV10", "program": "our DFT code", "energy_above_hull_meV_per_atom": 0, "magnetic_order_without_4f_moments": "none"}, "notes_on_the_results": {"notes": ["The bands have a gap of 1.47 eV, against a gap of 1.58 eV without spin–orbit coupling. The 4f electrons of Tm are held in the core. That leaves out their moments, which would scatter the carriers, and their levels, which may lie in the gap and trap them.", "Within 0.3 eV of their top, the valence bands have maxima at the zone-boundary point k = (0, 0, 1.5) (one valley). Here k is in the reciprocal axes of the conventional cell. Valleys with a barrier of under 15 meV between them count as one.", "The undoped values hang on the gap, and the coefficient above all on the assumption that electrons and holes have the same relaxation time. At 900 K they hold only for a perfect crystal, since a real one's defects can outnumber so few carriers. At 900 K the coefficient can be tens of μV/K off, since the sums count no state over 18 kT from the Fermi level. At 300 and 600 K the gap is too wide for the sums to give them.", "A null Seebeck coefficient at one doping is where the Fermi level would lie over 0.5 eV beyond the gap, which wasn't calculated.", "The remaining notes are on the crystal's structure and ground state.", "The ground state's band edges weren't searched for again with spin–orbit coupling, so its gap with that may be too wide."]}, "run_times": {"this_property": ["VASP, r²SCAN single point, 2 runs (4 atoms): 32 s (64 k-points, light settings) and 76 s (242 k-points) on 4 vCPUs (AMD EPYC).", "VASP, r²SCAN single point with band energies (4 atoms, 100 k-points, bands at 180 k-points): 1.8 min on 4 vCPUs (AMD EPYC).", "VASP, r²SCAN+SOC single point with band energies, 4 runs (4 atoms, 100 k-points): from 3.6 min (bands at 12 k-points) to 16 min (bands at 125 k-points) on 4 vCPUs (AMD EPYC), summing to 34 min.", "BoltzTraP2, band interpolation and Boltzmann transport (4 atoms, 5 bands, 205 irreducible k-points): 12 s on 4 vCPUs (Intel Xeon).", "BoltzTraP2, band interpolation and search for valleys (4 atoms, 5 bands, 205 irreducible k-points): 9 s on 4 vCPUs (Intel Xeon).", "Together these used 2.6 vCPU-hours."]}}